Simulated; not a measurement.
{"formula": "Ru2As3P", "space_group": "Pm", "property": "band gap under pressure", "method": {"name": "r²SCAN, from cells of slightly less and more volume with the shape and atoms relaxed, at 0 K", "program": "dft", "known_error": "In our tests of r²SCAN on nine mostly stiff crystals without moments, the gap's dE/d ln V was on average 1.0 eV from the measured one and its dE/dP 7 meV per GPa, though a soft crystal's error per GPa can be many times that."}, "caution": "Some of these results are doubtful; see the notes after them.", "structure": {"cell": {"a": 5.358, "b": 2.974, "c": 6.131, "beta": 90.84}, "sites": [["Ru", "1a", 0, 0, 0], ["Ru", "1b", 0.482, 0.5, 0.4851], ["As", "1a", 0.1577, 0, 0.6285], ["As", "1a", 0.8163, 0, 0.3608], ["As", "1b", 0.6494, 0.5, 0.8681], ["P", "1b", 0.3142, 0.5, 0.1279]], "relaxed_in": "r²SCAN", "starting_structure": "a calculated one from the Open Quantum Materials Database"}, "values": {"gap_slope_with_pressure_meV_per_GPa": -1.7, "gap_slope_with_log_volume_eV": 0.28, "least_direct_gap_slope_with_log_volume_eV": -1.3, "hydrostatic_bulk_modulus_GPa": 168}, "ground_state": {"method": "r²SCAN", "program": "dft", "energy_above_hull_meV_per_atom": 12, "band_gap_eV": 0.47, "magnetic_order": "none"}, "notes_on_the_results": {"notes": ["With 2% less and more volume (steps of 0.02 in ln V), and the shape and atoms relaxed, the pressure changes by +3.52 and −3.21 GPa, which is a bulk modulus of 168 GPa. Each 1% of volume changes a by 0.24%, b by 0.46% and c by 0.30%, and the angles too.", "The r²SCAN gap changes by −7 meV when squeezed and by +4 meV when stretched, so dE/d ln V is 0.28 eV and dE/dP is −1.7 meV per GPa.", "The least direct gap changes by +26 meV when squeezed and by −26 meV when stretched, so its dE/d ln V is −1.30 eV and its dE/dP is 7.7 meV per GPa.", "A slope of under 1 eV in the volume is within the method's error, so even its sign is unsure.", "The remaining notes are on the crystal's structure and ground state.", "In r²SCAN, a gap as narrow as this crystal's is often half the real one, or less."]}, "run_times": {"this_property": ["r²SCAN relaxation in a fixed cell, 7 runs (6 atoms, 360 k-points): from 7 s (1 step) to 19 s (5 steps) on 16 vCPUs (AMD EPYC), summing to 1.7 min.", "r²SCAN single point with band energies, 3 runs (6 atoms, bands at 84 k-points): from 16 s (240 k-points) to 18 s (216 k-points) on 4 vCPUs (AMD EPYC), summing to 51 s.", "Together these used 31 vCPU-minutes."]}}